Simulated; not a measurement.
{"formula": "Sc3Au4", "space_group": "I4/mmm", "property": "electric field gradients and quadrupole couplings", "method": {"name": "r²SCAN", "program": "dft", "known_error": "These runs use the DFT code's usual PAW data, as the ground state did."}, "notes": ["The gradients are for atoms at rest. Vzz is the tensor's principal value of largest size. A coupling is the size of eQVzz/h, for the isotope's tabulated quadrupole moment Q (Stone, IAEA, INDC(NDS)-0833, 2021). A site's number counts its element's sites in the structure's order.", "Spin–orbit coupling is left out, which can move the gradients at and beside Au. In our tests it moved some heavy elements' by next to nothing, and Bi's in Bi₂Se₃ by over half.", "The gradients are those of the magnetic state, whose order, uneven filling of the orbitals or slight distortion can give a site a gradient or an asymmetry that the structure's symmetry forbids. Where it makes a site's atoms differ, the largest is given. An NQR line leaves out the hyperfine field of that order, which would split it.", "The remaining notes are on the crystal's structure and ground state.", "r²SCAN can give a metal moments that are too large, or that the real one lacks, and can choose the wrong order."], "caution": "Some of these results are doubtful; see the notes after them.", "structure": {"cell": {"a": 3.57, "c": 21.14}, "sites": [["Sc", "2a", 0, 0, 0], ["Sc", "4e", 0, 0, 0.2978], ["Au", "4e", 0, 0, 0.1437], ["Au", "4e", 0, 0, 0.4332]], "relaxed_in": "r²SCAN", "starting_structure": "a calculated one from the Alexandria database"}, "values": {"sites": {"Sc1": {"Vzz_1e21_V_per_m2": 0.57, "asymmetry": 0.0, "isotope": "45Sc", "quadrupole_coupling_size_MHz": 3.01, "highest_NQR_line_MHz": 0.644}, "Sc2": {"Vzz_1e21_V_per_m2": 0.7, "asymmetry": 0.0, "isotope": "45Sc", "quadrupole_coupling_size_MHz": 3.7, "highest_NQR_line_MHz": 0.794}, "Au1": {"Vzz_1e21_V_per_m2": -20.4, "asymmetry": 0.0, "Vzz_axis": "along c (towards a neighbouring Sc)", "isotope": "197Au", "quadrupole_coupling_size_MHz": 270, "highest_NQR_line_MHz": 135}, "Au2": {"Vzz_1e21_V_per_m2": -14.4, "asymmetry": 0.0, "Vzz_axis": "along c (along its bonds to Au and Sc)", "isotope": "197Au", "quadrupole_coupling_size_MHz": 191, "highest_NQR_line_MHz": 95.5}}}, "ground_state": {"method": "r²SCAN", "program": "dft", "energy_above_hull_meV_per_atom": 82, "magnetic_order": "antiferromagnetic", "kind_of_order_is_decided_in_this_method": false}, "notes_on_the_results": {"notes": ["By Löwdin's projections in the DFT code, Au1's d orbitals hold 9.62 electrons, and dxy + dx²−y² − (dxz + dyz)/2 − dz² is +0.02, with z along the axis of Vzz; Au2's d orbitals hold 9.65 electrons, and dxy + dx²−y² − (dxz + dyz)/2 − dz² is +0.03, with z along the axis of Vzz. These counts move charge from anions to cations, so they compare only between sites with like neighbours, and to about 0.03 electron. A positive imbalance makes Vzz more positive, but uneven p orbitals, which aren't counted, often outweigh it.", "The gradient at Au1 and Au2 is less sure than the known error says. Those of linear gold(I) were 11 to 38% too small, and those of square-planar gold(III) up to 1.9 mm/s off, most of all where the measured one is near zero.", "At Sc1 and Sc2, a coarser mesh of k-points may change the gradient by up to a quarter, or by 0.04 × 10²¹ V/m² where it is small.", "The remaining notes are on the crystal's structure and ground state.", "The magnetic order is undecided, since the lowest states are too close to rank with confidence."]}, "run_times": {"this_property": ["r²SCAN single point with electric field gradients (14 atoms, 676 k-points, spin-polarised): 2.1 min on 16 vCPUs (Intel Xeon).", "r²SCAN single point with electric field gradients on a coarser k-mesh as a check (14 atoms, 392 k-points, spin-polarised): 2.0 min on 4 vCPUs (Intel Xeon).", "r²SCAN single point (14 atoms, 392 k-points, spin-polarised): 1.9 min on 16 vCPUs (Intel Xeon).", "Together these used 71 vCPU-minutes."]}}